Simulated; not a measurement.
{"formula": "Hg3TeS2F6", "space_group": "P-3m1", "property": "orbital make-up of the electronic states", "method": {"name": "r²SCAN+rVV10, with Löwdin's projections of the states", "program": "our DFT code", "known_error": "In our tests on 61 crystals, our DFT code and VASP agreed within 0.05 eV on a centre and 1 point on a share nine times in ten, but another choice of orbitals often changes a share by 10 to 60% of itself, and typically moves a centre by 0.1 eV, or by 0.3 for an early metal's d and 0.7 for a metal's p."}, "notes": ["Our DFT code projects the states on free atoms' orbitals, made orthogonal by Löwdin's method, and our own script averages over energy, so counts and shares are approximate.", "A shell's centre is the mean energy of the middle 80% of its filled states, over all its element's atoms, and its marks are the means around their 10% and 90% points. Its count includes its share of the bonds, so a formally empty shell has one too.", "What a shell has below the lowest energy that is counted, as in the 2s bands of N, O and F, is left out, so its count can be short.", "Energies are from the valence-band top, and states are counted down to −12 eV, or −17 for Hg 5d and Te 5s. A shell may have gaps between its marks, so its centre is a mean and needn't be a level. Weight in a distant band can pull a mark far out, and the centre too.", "The shares of the highest filled and the lowest empty state are means over any states that are degenerate with them. Those within 0.3 eV can differ, since a flatter band nearby can outweigh that state.", "These states are calculated without spin–orbit coupling, which would split Hg 5d and Te 5p.", "The remaining notes are on the crystal's structure and ground state.", "The gap of a halide in r²SCAN+rVV10 is typically 25 to 35% too narrow, by our tests."], "caution": "Some of these results are doubtful; see the notes after them.", "structure": {"cell": {"a": 7.769, "c": 4.638}, "sites": [["Hg", "3e", 0.5, 0, 0], ["Te", "1b", 0, 0, 0.5], ["S", "2d", "1/3", "2/3", 0.1677], ["F", "6i", 0.1287, 0.8713, 0.2564]], "relaxed_in": "r²SCAN+rVV10", "starting_structure": "a calculated one, made by putting other elements into a structure from the Materials Project or the Crystallography Open Database and relaxing it with the learned potential PET-OMat"}, "values": {"filled_shells": {"Hg 5d": {"electrons_per_atom": 9.9, "centre_eV": -6.68, "lower_mark_eV": -7.8, "upper_mark_eV": -5.5}, "Te 5s": {"electrons_per_atom": 1.8, "centre_eV": -7.85, "lower_mark_eV": -11.3, "upper_mark_eV": -0.1}, "Te 5p": {"electrons_per_atom": 1.3, "centre_eV": -6.23, "lower_mark_eV": -7.1, "upper_mark_eV": -4.8}, "S 3p": {"electrons_per_atom": 4.7, "centre_eV": -3.44, "lower_mark_eV": -7.8, "upper_mark_eV": -2.0}, "F 2p": {"electrons_per_atom": 5.7, "centre_eV": -4.06, "lower_mark_eV": -6.4, "upper_mark_eV": -2.6}}, "shares_within_0.3_eV_of_the_valence_band_top_percent": {"F 2p": 61, "Te 5s": 29, "S 3p": 3, "Hg 5d": 1, "the rest": 5}, "shares_within_0.3_eV_of_the_conduction_band_bottom_percent": {"S 3p": 26, "F 2p": 6, "Hg 5d": 5, "Te 5p": 2, "Te 5s": 2, "the rest": 58}, "shares_of_the_highest_filled_state_percent": {"F 2p": 64, "Te 5s": 30, "S 3p": 4, "the rest": 2}, "shares_of_the_lowest_empty_state_percent": {"S 3p": 24, "F 2p": 10, "Hg 5d": 5, "Te 5s": 3, "Te 5p": 2, "the rest": 56}}, "ground_state": {"method": "r²SCAN+rVV10", "program": "our DFT code", "energy_above_hull_meV_per_atom": 98, "magnetic_order": "none"}, "notes_on_the_results": {"notes": ["The rest of the states lies in shells that aren't named, such as most elements' outer s, or in no orbital, as between the atoms. At the conduction-band bottom it is so large that the named shells are a poor description. Most metals' empty p shells aren't projected on, so their neighbours' counts and shares take in part of that weight."]}, "run_times": {"this_property": ["Our DFT code, r²SCAN+rVV10 single point with density of states (12 atoms, 96 k-points, 972-point k-mesh for the density of states): 13 s on 16 vCPUs (AMD EPYC)."]}}